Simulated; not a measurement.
{"formula": "CdReO4Br", "space_group": "C2/m", "property": "Bader charges", "method": {"name": "r²SCAN, with Bader's analysis of the density", "program": "our DFT code", "known_error": "In our tests on over 100 crystals, our DFT code's and VASP's mean charges of an element differed by 0.01 e in the median, and by about 0.3 e at most, in perchlorates, where our DFT code's match a calculation with all the electrons."}, "notes": ["A Bader charge is not an oxidation state: in a salt it's usually smaller, and in an alloy it also counts how the atoms share the space.", "Our own script averages the atoms' charges, and gives any maximum of the density on a bond between two like atoms of a non-metal or metalloid to those atoms.", "The values leave out spin–orbit coupling.", "The remaining notes are on the crystal's structure and ground state.", "The gap in r²SCAN is typically 20 to 30% too narrow, by our tests."], "structure": {"cell": {"a": 9.424, "b": 7.355, "c": 9.761, "beta": 117.16}, "sites": [["Cd", "4i", 0.0402, 0, 0.2021], ["Re", "4i", 0.2942, 0, 0.6553], ["O", "4i", 0.122, 0, 0.6768], ["O", "4i", 0.2431, 0, 0.4611], ["O", "8j", 0.0933, 0.3093, 0.2601], ["Br", "4i", 0.2258, 0, 0.0638]], "relaxed_in": "r²SCAN", "starting_structure": "a calculated one from the Alexandria database"}, "values": {"mean_charges_e": {"Cd": 1.33, "Re": 2.96, "O": -0.94, "Br": -0.53}, "mean_basin_volumes_Å3": {"Cd": 15.9, "Re": 12.3, "O": 18.0, "Br": 39.1}}, "ground_state": {"method": "r²SCAN", "program": "our DFT code", "energy_above_hull_meV_per_atom": 10, "magnetic_order": "none"}, "notes_on_the_results": {"notes": ["The basins leave out 7% of the cell, where the density is under 0.001 electrons per bohr³."]}, "run_times": {"this_property": ["Our DFT code, r²SCAN single point with Bader charges (14 atoms, 144 k-points): 12 s on 16 vCPUs (Intel Xeon)."]}}